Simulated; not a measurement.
{"formula": "BaSrYNbO6", "space_group": "P-1", "property": "Seebeck coefficient against doping and temperature", "of": {"carriers": "holes"}, "method": {"name": "Boltzmann equation at a constant relaxation time, on r²SCAN's bands with spin–orbit coupling", "program": "The DFT code and BoltzTraP2 26.3.1", "known_error": "In our only tests with gaps over 1 eV in r²SCAN, on three oxides and TiCoSb, whose gaps reach 2.2 eV, it fell short of all 14 measured coefficients, typically by a third. Our checks add no k-points between the lines that a note describes, so a value can occasionally be off by several times what they show, above all where many bands cross near an edge, as in a supercell."}, "notes": ["Each mass is that of one parabolic band with as many holes and the same conductivity or Seebeck coefficient.", "The values without an axis are for grains of all orientations side by side. In so low a symmetry the axes are the conductivity's principal ones, which are found anew at each doping and temperature.", "While one sign of carrier conducts, the coefficient depends on how the relaxation time changes with energy, and not on its length. The second set of values has scattering in proportion to the density of states, which in doped crystals missed measurements by more, nearly always falling short, and sometimes had the wrong sign.", "Doping only moves the Fermi level in the static crystal's bands, which is crude at 10²¹ per cm³. Phonon drag and polarons are left out, and whether the crystal can be so doped or so heated isn't calculated.", "The remaining notes are on the crystal's structure and ground state.", "In a wide-gap oxide of Ti, V, Nb, Ta, Mo or W, the gap in r²SCAN is typically 0 to 15% below the measured edge of absorption, by our tests."], "caution": "Some of these results are doubtful; see the notes after them.", "values": {"net_doping_per_cm3": [1e+18, 1e+19, 1e+20, 1e+21], "seebeck_coefficient_microvolt_per_K": {"300 K": [796, 597, 400, 206], "600 K": [856, 658, 459, 261], "900 K": [894, 696, 498, 300]}, "seebeck_coefficient_with_scattering_by_density_of_states_microvolt_per_K": {"300 K": [751, 552, 356, 173], "600 K": [834, 635, 437, 242], "900 K": [880, 681, 483, 286]}, "seebeck_coefficient_by_axis_microvolt_per_K": {"best conducting": {"300 K": [786, 587, 389, 195], "600 K": [840, 641, 443, 244], "900 K": [877, 679, 480, 282]}, "second": {"300 K": [779, 581, 383, 193], "600 K": [851, 653, 455, 258], "900 K": [896, 698, 499, 303]}, "third": {"300 K": [null, null, null, 254], "600 K": [890, 691, 492, 291], "900 K": [915, 717, 518, 318]}}, "conductivity_over_relaxation_time_1e18_per_ohm_m_s": {"300 K": [0.0062, 0.062, 0.61, 6.0], "600 K": [0.005, 0.05, 0.5, 4.9], "900 K": [0.0043, 0.043, 0.43, 4.2]}, "conductivity_over_relaxation_time_by_axis_1e18_per_ohm_m_s": {"best conducting": {"300 K": [0.0086, 0.086, 0.86, 8.2], "600 K": [0.0063, 0.063, 0.63, 6.0], "900 K": [0.0049, 0.049, 0.49, 4.8]}, "second": {"300 K": [0.0066, 0.066, 0.66, 6.1], "600 K": [0.005, 0.05, 0.49, 4.8], "900 K": [0.0042, 0.042, 0.42, 4.1]}, "third": {"300 K": [null, null, null, 3.6], "600 K": [0.0038, 0.038, 0.38, 3.9], "900 K": [0.0037, 0.037, 0.37, 3.7]}}, "fermi_level_below_the_valence_band_top_eV": {"300 K": [-0.18, -0.12, -0.06, 0.01], "600 K": [-0.41, -0.29, -0.17, -0.04], "900 K": [-0.65, -0.48, -0.3, -0.11]}, "conductivity_mass_in_electron_masses": {"300 K": [4.6, 4.6, 4.6, 4.7], "600 K": [5.6, 5.6, 5.6, 5.8], "900 K": [6.6, 6.6, 6.6, 6.8]}, "seebeck_mass_in_electron_masses": {"300 K": [10, 10, 10, 10], "600 K": [8.3, 8.3, 8.3, 8.0], "900 K": [7.4, 7.4, 7.4, 7.3]}, "highest_power_factor_over_relaxation_time_1e10_W_per_m_K2_s": {"300 K": 25, "600 K": 33, "900 K": 37}, "doping_at_that_power_factor_per_cm3": {"300 K": 1e+21, "600 K": 1e+21, "900 K": 1e+21}, "seebeck_coefficient_at_that_power_factor_microvolt_per_K": {"300 K": 206, "600 K": 261, "900 K": 300}, "gap_of_these_bands_eV": 3.72}, "structure": {"cell": {"a": 5.917, "b": 5.917, "c": 8.355, "alpha": 89.8, "beta": 89.9, "gamma": 89.63}, "sites": [["Ba", "2i", 0.0051, 0.5111, 0.2501], ["Sr", "2i", 0.5017, 0.0177, 0.2496], ["Y", "1a", 0, 0, 0], ["Y", "1h", 0.5, 0.5, 0.5], ["Nb", "1b", 0, 0, 0.5], ["Nb", "1e", 0.5, 0.5, 0], ["O", "2i", 0.0631, 0.9779, 0.7351], ["O", "2i", 0.2118, 0.2596, 0.4852], ["O", "2i", 0.2386, 0.2904, 0.0116], ["O", "2i", 0.2621, 0.7925, 0.4565], ["O", "2i", 0.2964, 0.7661, 0.0425], ["O", "2i", 0.4539, 0.5432, 0.7648]], "relaxed_in": "r²SCAN", "starting_structure": "a calculated one from the Alexandria database"}, "ground_state": {"method": "r²SCAN", "program": "dft", "energy_above_hull_meV_per_atom": 13, "magnetic_order": "none"}, "notes_on_the_results": {"notes": ["The bands have a gap of 3.72 eV, against a gap of 3.72 eV without spin–orbit coupling.", "Within 0.3 eV of their top, the valence bands have maxima at the zone-boundary point k = (0.5, 0.5, 0) (one valley), at the zone-boundary point k = (0.5, 0.5, 0) (one valley, 0.03 eV lower), at Γ (one valley, 0.04 eV lower), at a point near k = (0.13, 0, 0.1) (one valley, 0.09 eV lower) and further off at other points. Here k is in the reciprocal axes of the conventional cell. Valleys with a barrier of under 15 meV between them count as one. Where two bands cross, the interpolation can make the crossing look like a valley.", "The sums count the calculated bands' states within 1.2 eV of the band edges, with BoltzTraP2's limit on the Fermi function's argument (fd._FD_XMAX) set to 60. For the second set, our script finds the mean squared velocity at each energy in bins of 0.005 meV, on up to eight randomly shifted k-meshes.", "BoltzTraP2 interpolated the bands from 1,694 k-points that symmetry leaves distinct, and misses further points near the edges by about 1 meV. The crystal's lattice planes lie up to 8.4 Å apart, so each k-point near a band edge was put on a line of 12 across the zone, at right angles to those planes. As a check, the sums were repeated with lines of half as many, and with a Fourier series that is smoother from one line to the next, each time with other random shifts. That changes the given tables of Seebeck coefficients and conductivities by 5% or less, with a coefficient's size taken as at least 86 μV/K and at most 500. Any that it changes by over 5%, or doesn't give, is null, as is an axis's coefficient wherever its conductivity is. So is any mass or power factor that rests on one, or itself changes by over 10%, or whose best doping isn't settled.", "The highest power factor is sought among the dopings of 10¹⁷ to 10²¹ per cm³ that give the coefficient the carriers' own sign, and leave the Fermi level within 0.5 eV of the gap. At 300, 600 and 900 K it is still rising at one of those limits."]}, "run_times": {"this_property": ["r²SCAN+SOC single point with band energies, 4 runs (20 atoms, 36 k-points): from 61 s (bands at 147 k-points) to 2.8 min (bands at 153 k-points) on 16 vCPUs, summing to 6.7 min.", "r²SCAN+SOC single point with band energies, 6 runs (20 atoms, 36 k-points): from 91 s to 9.5 min (both of those: bands at 201 k-points) on 16 vCPUs (Intel Xeon), summing to 29 min.", "BoltzTraP2, band interpolation and Boltzmann transport, 3 runs (20 atoms, 23 bands): from 43 s (1,199 irreducible k-points) to 49 s (1,694 irreducible k-points) on 4 vCPUs (AMD EPYC), summing to 2.3 min.", "BoltzTraP2, band interpolation and search for valleys (20 atoms, 23 bands, 496 irreducible k-points): 7 s on 4 vCPUs (AMD EPYC).", "Together these used 9.7 vCPU-hours."]}}